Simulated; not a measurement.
{"formula": "IrCuIn4", "space_group": "P4/mmm", "property": "orbital make-up of the electronic states", "method": {"name": "r²SCAN, with Löwdin's projections of the states", "program": "our DFT code", "known_error": "In our tests on 61 crystals, our DFT code and VASP agreed within 0.05 eV on a centre and 1 point on a share nine times in ten, but another choice of orbitals often changes a share by 10 to 60% of itself, and typically moves a centre by 0.1 eV, or by 0.3 for an early metal's d and 0.7 for a metal's p."}, "notes": ["Our DFT code projects the states on free atoms' orbitals, made orthogonal by Löwdin's method, and our own script averages over energy, so counts and shares are approximate.", "A shell's centre is the mean energy of the middle 80% of its filled states, over all its element's atoms, and its marks are the means around their 10% and 90% points. Its count includes its share of the bonds, so a formally empty shell has one too.", "Energies are from the Fermi level, and states are counted down to −12 eV, or −17 for In 5s and In 5p. A shell may have gaps between its marks, so its centre is a mean and needn't be a level. Weight in a distant band can pull a mark far out, and the centre too.", "Densities of states are of both spins, and are converged to about 5%, except beside narrow peaks and in dips. Those at the Fermi level are averaged over about 0.1 eV, so beside a steep edge they take in its tail.", "The rest of the states lies in shells that aren't named, such as most elements' outer s, or in no orbital, as between the atoms. Most metals' empty p shells aren't projected on, so their neighbours' counts and shares take in part of that weight.", "These states are calculated without spin–orbit coupling, which would split In 5p and Ir 5d."], "values": {"filled_shells": {"Ir 5d": {"electrons_per_atom": 8.2, "centre_eV": -2.34, "lower_mark_eV": -4.2, "upper_mark_eV": -1.0}, "Cu 3d": {"electrons_per_atom": 9.7, "centre_eV": -3.43, "lower_mark_eV": -4.1, "upper_mark_eV": -2.8}, "In 5s": {"electrons_per_atom": 1.1, "centre_eV": -5.77, "lower_mark_eV": -8.7, "upper_mark_eV": -1.8}, "In 5p": {"electrons_per_atom": 2.0, "centre_eV": -3.43, "lower_mark_eV": -7.5, "upper_mark_eV": -0.6}}, "states_at_the_fermi_level_per_eV_per_atom": 0.46, "mean_states_per_eV_per_atom_in_ranges_from_the_fermi_level": {"−1.5 to 0 eV": 0.47, "−0.3 to 0 eV": 0.45, "0 to 0.3 eV": 0.42, "0 to 1.5 eV": 0.33}, "shares_at_the_fermi_level_percent": {"In 5p": 56, "Ir 5d": 22, "In 5s": 11, "Cu 3d": 3, "the rest": 7}, "states_at_the_fermi_level_per_eV_per_atom_of_its_element": {"Ir 5d": 0.61, "Cu 3d": 0.096, "In 5s": 0.078, "In 5p": 0.38}}, "structure": {"cell": {"a": 4.475, "c": 6.326}, "sites": [["Ir", "1a", 0, 0, 0], ["Cu", "1d", 0.5, 0.5, 0.5], ["In", "4i", 0, 0.5, 0.2511]], "relaxed_in": "r²SCAN", "starting_structure": "a calculated one from the Open Quantum Materials Database"}, "ground_state": {"method": "r²SCAN", "program": "our DFT code", "energy_above_hull_meV_per_atom": 19, "magnetic_order": "none"}, "notes_on_the_results": {"notes": ["Within 1.5 eV of the Fermi level the density of states, per eV and atom and averaged over about 0.1 eV, is highest (0.62) at the lower end of that range. Within 1.5 eV of the Fermi level it is lowest (0.23) at +1.30 eV."]}, "run_times": {"this_property": ["Our DFT code, r²SCAN single point with density of states (6 atoms, 384 k-points, 2,475-point k-mesh for the density of states): 31 s on 4 vCPUs (AMD EPYC)."]}}